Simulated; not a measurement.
{"formula": "MnN", "space_group": "P-1", "property": "refractive index and optical absorption", "method": {"name": "r²SCAN by independent particles, moved to HSE06's gap, without excitons, local fields, phonons or spin–orbit coupling", "program": "dft", "known_error": "We have no test on magnets, and in our tests on 54 other crystals with direct gaps over 1.2 eV, it missed the refractive index measured below the gap by 3% on average."}, "notes": ["HSE06 can hold up moments and open a false gap in a compound that is really a metal, as many with one d electron or a mixed valence are.", "The onsets share the error of HSE06's gap. In our tests on 44 magnetic insulators of 3d metals, HSE06 missed the measured gap, mostly an edge of absorption, by 0.7 eV on average, and was usually too wide.", "The remaining notes are on the crystal's structure and ground state.", "r²SCAN can choose the wrong magnetic order, or give one to a crystal that really has none."], "caution": "Some of these results are doubtful; see the notes after them.", "values": {"refractive_index_at_long_wavelengths": 3.41, "electronic_permittivity": 11.7, "refractive_index_at_589_nm": 4.7, "refractive_index_at_589_nm_by_polarisation": {"at 42° from b": 4.2, "at 48° from b": 4.77, "at 36° from a": 5.08}, "birefringence_at_long_wavelengths": 0.452, "birefringence_at_589_nm": 0.875, "abbe_number": null, "onset_of_direct_absorption_at_1_per_μm_eV": 1.89, "onset_above_band_gap_eV": 0.27, "onset_of_direct_absorption_at_10_per_μm_eV": 2.07, "direct_absorption_at_589_nm_per_μm": 13, "efficiency_of_an_ideal_solar_cell_0.5_μm_thick_by_direct_absorption_percent": 20.7}, "structure": {"cell": {"a": 3.914, "b": 5.124, "c": 5.234, "alpha": 85.98, "beta": 68.38, "gamma": 68.37}, "sites": [["Mn", "2i", 0.1248, 0.2082, 0.044], ["Mn", "2i", 0.3137, 0.5757, 0.3141], ["N", "2i", 0.1818, 0.4438, 0.691], ["N", "2i", 0.3627, 0.7981, 0.9773]], "relaxed_in": "r²SCAN", "starting_structure": "a calculated one from the Alexandria database"}, "ground_state": {"method": "r²SCAN", "program": "dft", "energy_above_hull_meV_per_atom": 68, "magnetic_order": "antiferromagnetic"}, "notes_on_the_results": {"notes": ["Every transition is moved up by 1.10 eV, which makes the least direct gap 1.88 eV, as in HSE06. The band gap in HSE06 is 1.62 eV, and without phonons nothing is absorbed between the two.", "The transition across r²SCAN's least direct gap is weak: its Kane energy 2|p|²/m is 0.26 eV, as a mean over polarisations. No transition at that point up to 3.0 eV higher has a mean Kane energy of 1 eV.", "Some polarisation reaches 1 per μm at 1.88 eV, and at 2.03 eV all of them do, a spread of 0.15 eV. The first polarisation lies at 22° from c and the last at 25° from a, 85° apart.", "Up to 9 eV, the mean ε₂, smoothed by 0.1 eV, has a peak of 16 at 2.8 eV.", "Light of 589 nm lies above the direct gap, so the index there is the real part of a complex one, which we haven't tested and which can change fast with the wavelength. The mean index rises by 0.0109 from 656 to 486 nm, for an Abbe number of 339.7, which doesn't count, since the crystal absorbs at or near those wavelengths.", "Sunlight (AM1.5G) offers 24.9 mA/cm² above the band gap of 1.62 eV, of which a film 500 nm thick on a mirror, with no reflection at its front, absorbs 17.1 by direct transitions. With only the radiative loss of a perfect absorber with that gap, a film's efficiency would be 20.7%. That is as uncertain as the absorption near the edge.", "The shift exceeds the gap that it corrects, so the strength of the absorption near the edge is uncertain. Where that absorption is strong, the index is uncertain too, even at long wavelengths. In a magnet one shift for all transitions is crude, and those within an ion's own shell, which colour many such crystals, are missing.", "The remaining notes are on the crystal's structure and ground state.", "The crystal's relaxation began in space group I4/m with 8 atoms in the primitive cell, and didn't keep that symmetry.", "The crystal lies 68 meV per atom above another structure of this formula, one from the Materials Project in space group Fm-3m.", "Without a U, the gap in r²SCAN of a compound with moments on an open d shell can be several times too narrow."]}, "run_times": {"this_property": ["HSE06 single point with band energies (16 atoms, 48 k-points, bands at 9 k-points, spin-polarised): 42 s on 16 vCPUs (AMD EPYC).", "r²SCAN single point with independent-particle optics (16 atoms, 240 k-points, 60-point k-mesh for the optics, 163 bands, k·p interpolation between the k-points, spin-polarised): 87 s on 16 vCPUs (AMD EPYC).", "r²SCAN single point with independent-particle optics (16 atoms, 240 k-points, 1 k-point for the optics, 61 empty bands, spin-polarised): 44 s on 16 vCPUs (AMD EPYC).", "Together these used 46 vCPU-minutes."]}}